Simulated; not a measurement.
{"formula": "LaCe2Cu4Si4", "space_group": "Immm", "property": "relaxed structure and formation energy", "method": {"name": "r²SCAN", "program": "dft", "known_error": "On alloys and other crystals with few anions or none in our tests, it missed measured formation enthalpies by 0.05 eV per atom and volumes by 1.5% on average. Its competing phases and elements may have used any of our builds. Put on one zero, their energies agreed within 0.13 meV per atom in nine of ten, but about one magnetic run in fifty ended in another state."}, "notes": ["A learned potential took the relaxation's first steps, and DFT finished it. No distortion of lower symmetry was looked for, except any that an order of spins or orbitals brings, so the crystal may be unstable against one.", "The hull is built from a list of measured and predicted phases of these elements, in the same method. Most of those were relaxed by a learned potential and then loosely by DFT, which in a few left the potential's cell as it was.", "In our tests the cohesive energies of 22 transition metals missed by 0.4 eV per atom on average, and a compound carries its elements' errors in proportion.", "The states at the Fermi level are averaged over about 0.1 eV.", "A label such as Cu1 counts that element's sites, in the structure's order.", "The formation energy is relative to double hcp La, fcc Ce, fcc Cu and diamond Si.", "Our list of phases has no other structure of this formula, so none was compared.", "r²SCAN leaves the 4f electron of trivalent Ce at the Fermi level, which can make an insulator a metal. A partly filled 4f shell has several states in r²SCAN, and a calculation can end in one that is up to 0.1 eV per atom above the lowest.", "r²SCAN can give a metal moments that are too large, or that the real one lacks, and can choose the wrong order.", "The moment on Ce is the spin alone, without the orbital moment, which opposes the spin and is usually larger."], "structure": {"cell": {"a": 4.157, "b": 4.204, "c": 23.723}, "sites": [["La", "2a", 0, 0, 0], ["Ce", "4j", 0.5, 0, 0.1527], ["Cu", "4i", 0, 0, 0.2496], ["Cu", "4j", 0.5, 0, 0.4019], ["Si", "4i", 0, 0, 0.4484], ["Si", "4j", 0.5, 0, 0.3032]], "relaxed_in": "r²SCAN", "before_relaxation": {"source": "a calculated one from the Open Quantum Materials Database", "space_group": "Immm", "cell": {"a": 4.187, "b": 4.241, "c": 23.835}, "sites": [["La", "2a", 0, 0, 0], ["Ce", "4j", 0.5, 0, 0.1518], ["Cu", "4i", 0, 0, 0.2495], ["Cu", "4j", 0.5, 0, 0.4026], ["Si", "4i", 0, 0, 0.4493], ["Si", "4j", 0.5, 0, 0.3029]]}}, "values": {"formation_energy_eV_per_atom": -0.635, "energy_above_hull_meV_per_atom": 0, "cohesive_energy_eV_per_atom": 4.83, "band_gap_eV": 0.0, "states_at_fermi_level_per_eV_per_atom": 0.62, "unenhanced_sommerfeld_coefficient_mJ_per_K2_per_mol_of_atoms": 1.46, "density_g_per_cm3": 6.29, "volume_Å3_per_atom": 18.85, "magnetic_order": "antiferromagnetic", "kind_of_order_is_decided_in_this_method": true, "net_moment_μB_per_formula_unit": 0.0, "dimensions_of_bonding": 3, "is_polar": false, "nearest_neighbours_Å": {"Cu–Si": 2.34, "Ce–Cu": 3.1, "La–Cu": 3.14}, "neighbours": {"La": "4 Cu at 3.14 Å and 8 Si at 3.20 Å", "Ce": "8 Cu (2 at 3.10, 2 at 3.13 and 4 at 3.23 Å) and 6 Si (4 at 3.14 and 2 at 3.19 Å) [1 more Si at 3.57 Å]", "Cu1": "4 Si (2 at 2.44 and 2 at 2.45 Å), 4 Cu at 2.96 Å and 4 Ce (2 at 3.10 and 2 at 3.13 Å)", "Cu2": "3 Si (1 at 2.34 and 2 at 2.35 Å), 2 La at 3.14 Å and 4 Ce at 3.23 Å", "Si1": "2 Cu at 2.35 Å, 1 Si at 2.45 Å, 2 Ce at 3.19 Å and 4 La at 3.20 Å", "Si2": "5 Cu (1 at 2.34, 2 at 2.44 and 2 at 2.45 Å) and 4 Ce at 3.14 Å [1 more Ce at 3.57 Å]"}, "lowest_mixture_of_other_formulas": [{"formula": "Ce3Cu4Si4", "space_group": "Immm", "share_of_atoms": 0.667, "formation_energy_eV_per_atom": -0.627, "structure_is_from": "OQMD"}, {"formula": "La3Cu4Si4", "space_group": "Immm", "share_of_atoms": 0.333, "formation_energy_eV_per_atom": -0.652, "structure_is_from": "Alexandria"}], "energy_above_that_mixture_meV_per_atom": 0}, "run_times": {"relaxation_and_ground_state": ["The learned potential PET-MAD, first guess at the structure, which DFT may not use (11 atoms): 15 s on 4 vCPUs (AMD EPYC).", "r²SCAN single point, 2 runs (11 atoms): 18 s (49 k-points, spin-polarised) and 21 s (240 k-points, light settings) on 4 vCPUs (Intel Xeon).", "r²SCAN single point, 15 runs (spin-polarised): from 11 s (11 atoms, 256 k-points, light settings) to 2.2 min (22 atoms, 240 k-points) on 16 vCPUs, summing to 9.6 min.", "r²SCAN relaxation, 2 runs (11 atoms, spin-polarised): 21 s (200 k-points, 5 steps) and 29 s (480 k-points, 4 steps) on 16 vCPUs (Intel Xeon).", "r²SCAN single point with band energies (22 atoms, 240 k-points, bands at 164 k-points, spin-polarised): 2.0 min on 16 vCPUs (Intel Xeon).", "Together these used 3.4 vCPU-hours."]}}